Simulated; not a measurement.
{"formula": "Y5IrIn4", "space_group": "P4/mmm", "property": "electric field gradients and quadrupole couplings", "method": {"name": "r²SCAN", "program": "dft", "known_error": "These runs use the DFT code's usual PAW data, as the ground state did."}, "notes": ["The gradients are for atoms at rest. Vzz is the tensor's principal value of largest size. A coupling is the size of eQVzz/h, for the isotope's tabulated quadrupole moment Q (Stone, IAEA, INDC(NDS)-0833, 2021). A site's number counts its element's sites in the structure's order.", "Spin–orbit coupling is left out, which can move the gradients at and beside Ir and In. In our tests it moved some heavy elements' by next to nothing, and Bi's in Bi₂Se₃ by over half.", "The gradients are those of the magnetic state, whose order, uneven filling of the orbitals or slight distortion can give a site a gradient or an asymmetry that the structure's symmetry forbids. Where it makes a site's atoms differ, the largest is given. An NQR line leaves out the hyperfine field of that order, which would split it."], "caution": "Some of these results are doubtful; see the notes after them.", "values": {"sites": {"Y1": {"Vzz_1e21_V_per_m2": 0.59, "asymmetry": 0.0}, "Y2": {"Vzz_1e21_V_per_m2": 0.76, "asymmetry": 0.0}, "Y3": {"Vzz_1e21_V_per_m2": 1.15, "asymmetry": 0.0}, "Ir": {"Vzz_1e21_V_per_m2": 6.98, "asymmetry": 0.0, "Vzz_axis": "along c", "isotope": "191Ir", "quadrupole_coupling_size_MHz": 138, "highest_NQR_line_MHz": 68.8}, "In1": {"Vzz_1e21_V_per_m2": -12.4, "asymmetry": 0.0, "isotope": "115In", "quadrupole_coupling_size_MHz": 232, "highest_NQR_line_MHz": 38.7}, "In2": {"Vzz_1e21_V_per_m2": -10.1, "asymmetry": 0.0, "isotope": "115In", "quadrupole_coupling_size_MHz": 188, "highest_NQR_line_MHz": 31.3}}}, "structure": {"cell": {"a": 3.463, "c": 21.005}, "sites": [["Y", "1a", 0, 0, 0], ["Y", "2g", 0, 0, 0.209], ["Y", "2g", 0, 0, 0.4208], ["Ir", "1d", 0.5, 0.5, 0.5], ["In", "2h", 0.5, 0.5, 0.1043], ["In", "2h", 0.5, 0.5, 0.3117]], "relaxed_in": "r²SCAN", "starting_structure": "a calculated one from the Alexandria database"}, "ground_state": {"method": "r²SCAN", "program": "dft", "energy_above_hull_meV_per_atom": 34, "magnetic_order": "ferrimagnetic", "kind_of_order_is_decided_in_this_method": false}, "notes_on_the_results": {"notes": ["At Ir, a coarser mesh of k-points changes the gradient by 8%.", "By Löwdin's projections in the DFT code, Ir's d orbitals hold 8.13 electrons, and dxy + dx²−y² − (dxz + dyz)/2 − dz² is −0.06, with z along the axis of Vzz. These counts move charge from anions to cations, so they compare only between sites with like neighbours, and to about 0.03 electron. A positive imbalance makes Vzz more positive, but uneven p orbitals, which aren't counted, often outweigh it.", "The gradient at Ir is less sure than the known error says.", "At Y1, Y2, Y3, In1 and In2, a coarser mesh of k-points may change the gradient by up to a quarter, or by 0.04 × 10²¹ V/m² where it is small.", "The remaining notes are on the crystal's structure and ground state.", "The magnetic order is undecided, since the lowest states are too close to rank with confidence. DFT often gives a metal weak moments that the real one lacks, so this one's may not be real."]}, "run_times": {"this_property": ["r²SCAN single point with electric field gradients (10 atoms, 1,734 k-points, spin-polarised): 4.1 min on 16 vCPUs (Intel Xeon).", "r²SCAN single point with electric field gradients on a coarser k-mesh as a check (10 atoms, 784 k-points, spin-polarised): 2.1 min on 4 vCPUs (Intel Xeon).", "r²SCAN single point (10 atoms, 392 k-points, spin-polarised): 40 s on 16 vCPUs (AMD EPYC).", "Together these used 85 vCPU-minutes."]}}